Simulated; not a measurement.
{"property": "formation energy and charge levels of a defect in a 2D semiconductor or insulator", "host": "monolayer HfS₂ (1T)", "formula": "HfS2", "defect": "Mo on a site of Hf beside a vacancy on a site of S", "symbol": "Mo_Hf–v_S", "series": ["Atoms on a site of Hf, beside a vacancy on a site of S, in monolayer HfS₂, with what is put in changing", "Monolayers with Mo on the site of a cation beside a vacancy on the site of an anion, with the host changing"], "method": "Plane-wave PAW DFT in our DFT code, on a free-standing monolayer that repeats only in its plane, with no symmetry and no vibrations. r²SCAN+rVV10 made 100 rough relaxations in a cell of 36 sites at one k-point, from different sites, remade bonds, random moves and net spins, and from the lowest neutral shapes among 120 relaxations in a learned potential. The search had no starts from the learned potential PET-MAD. In 3,051 other cases its starts gave a neutral form over 0.1 eV (4% of a typical gap) below the other first starts' in 1.0%, and such a form of another defect in 2.4%. That test covered only neutral states. r²SCAN+rVV10 relaxed the lowest few at each charge in the main cell of 108 sites at Γ, and HSE06, which has no dispersion here, relaxed the lowest few of those, and each charge's shape at the next. r²SCAN+rVV10 also tried HSE06's lowest. rev-vdW-DF2 relaxed only r²SCAN+rVV10's lowest, or failing that HSE06's. Each of these three functionals has its own lattice, which is held. Forces were brought under 0.025 eV/Å. The charges from −2 to +2 were tried. The screened hybrid is a single point on HSE06's structure. It is r²SCAN with a share of exact exchange that follows the sheet's calculated screening, from 10% at short range to 100% at long range. Spin–orbit coupling is only in the values that name it, which are single points with any moment along the normal. Each listed charge's lowest state in the main cell was tested by our DFT code's search for lower electronic states. A charged cell is corrected to a lone defect by our own form of the dielectric-slab correction (after Komsa and others, Phys. Rev. X 4, 031044), with r²SCAN+rVV10's static polarisabilities and the far atoms' potentials.", "lab_check_and_known_error": "This kind missed its lab check for levels, sites and ionisation energies, and passed it for the type of doping. The levels were measured by tunnelling in Mo and W dichalcogenides on substrates, while these sheets are free, and are themselves uncertain by 0.1 to 0.35 eV. With spin–orbit shifts added, HSE06's one-electron levels missed 21 measured depths by 0.30 eV on average (14% of the gap, against a mark of 10%), mostly by being shallower, and ordered 87% of clearly different pairs rightly. Its charge transition levels missed 12 by 0.29 eV (15%), the screened hybrid's by 0.27 (14%), and both ordered only 55% rightly. HSE06 had the measured type of doping in 24 of 26 cases, and the site, shape or spin in 10 of 14, some of them measured on thicker crystals, and two hosts' ionisation energies missed by 3% on average. Before doubtful measurements were set aside those were 25 of 29, 10 of 15 and, for three hosts, 6%. No formation energy was checked against a measurement. In r²SCAN+rVV10, and mostly in Mo and W dichalcogenides, a cell about twice as large moved formation energies and levels by 0.02 eV on average (under 1% of the mean energy or gap), though a shallow carrier's can move by 0.2. In that functional VASP repeated 49 formation energies to 0.02 eV on average (0.7% of their mean size), and 99 levels to under 0.01 eV (0.3% of the gap). In 59 cases from across this kind, a search with three times the starts found an HSE06 state that was over 0.1 eV lower (4% of a typical gap) at 10 of 195 charges, by up to 0.85 eV, though at none in a Mo or W dichalcogenide.", "definitions": "A defect counts as named while its guests stay near their sites and no other atom leaves its own by most of a bond. Other defects of the same atoms, such as swaps, weren't searched in full. Charge transition levels are thermodynamic, between the lowest shapes and spins found at each charge, and include the weakly screened energy of charging a sheet in vacuum. Of the band gaps, only the screened hybrid's and G₀W₀'s have that energy too, so a level just beyond another method's edge (a negative depth) can be inside a free sheet's gap. The screened hybrid's depths can be a few tenths of an eV too large, as its gap is mostly wider than G₀W₀'s and lacks spin–orbit coupling. A substrate or a dielectric would narrow the gap, and make donors and acceptors shallower. A carrier spreads over the cell if its mean weight on the outer half of the atoms is over 60% of that on all. A charge that is only such a carrier isn't counted, and a method that doesn't hold a charge has no value for its levels. A defect that is positive at mid-gap acts as a donor, and one that is negative as an acceptor, while a neutral one may still be a deep trap. There two charges are given where a level lies within 0.1 eV, and a neutral defect's spread carrier counts as given up. The screening length is 2π times the in-plane polarisability. One-electron levels are Kohn–Sham eigenvalues above that method's valence band, aligned by the far atoms with no charge correction. They're among the ten bands on either side of the last filled one, less those that spread over the cell. Without spin or spin–orbit coupling each holds two electrons. HSE06's solid reservoirs have r²SCAN+rVV10's cells, which are scaled to its own minimum unless they hold layers, chains or molecules. In a limit that is rich in one of the host's elements, the monolayer sets the other's, and no further compound is considered. A method in which the monolayer is unstable against its elements has no such limits. Heights count from the bent sheet, and nearest atoms are in Å from the defect's middle, with z along the normal. Moments are Hirshfeld's. A small v is a vacancy.", "notes": ["Mo_Hf–v_S(0) ended with another shape in rev-vdW-DF2 than it started with.", "Mo_Hf–v_S(-2) fits the model of its charge poorly, so its correction is less sure.", "The charge +3 wasn't tried, and may be stable too."], "host_values": {"lattice_constants_Å": {"HSE06": [3.649], "r²SCAN+rVV10": [3.633], "rev-vdW-DF2": [3.629]}, "bonds_in_HSE06_Å": {"Hf–S": [2.55]}, "band_gap_eV": {"HSE06": 2.18, "screened hybrid": 3.05, "r²SCAN+rVV10": 1.63, "rev-vdW-DF2": 1.22, "r²SCAN+rVV10 with spin–orbit coupling": 1.56, "G₀W₀ from r²SCAN, on HSE06's structure": 3.04}, "valence_band_from_the_vacuum_eV": {"HSE06": -7.06, "screened hybrid": -7.5, "r²SCAN+rVV10": -6.71, "rev-vdW-DF2": -6.52, "r²SCAN+rVV10 with spin–orbit coupling": -6.64}, "static_screening_length_in_r²SCAN+rVV10_Å": 101.8, "carriers_trapped_by_the_perfect_sheet": {"about": "In the same cells and methods, the sheet with no defect was searched for a pair of holes or of electrons that traps itself, from joined atoms and broken bonds, and in HSE06 for a single carrier, from a few distortions. A positive depth means that they are lower trapped than in the band, and a negative one that the state is metastable. No barrier to trapping was calculated, and none of this was checked against a measurement.", "states": [{"carriers": "two holes", "structure_in_HSE06": "Of the host's atoms, these have drawn together: S–S from 3.65 to 2.09 Å. Of the host's atoms, these have drawn apart: Hf–S from 2.55 to 3.66 Å (×2). The sheet bends by 0.2 Å across the cell.", "transition": "(+2/0)", "above_the_valence_band_eV": {"HSE06": -0.27, "screened hybrid": 0.06, "r²SCAN+rVV10": -0.7}}]}, "formation_energy_eV_per_formula_unit": {"HSE06": -5.32, "r²SCAN+rVV10": -5.21, "rev-vdW-DF2": -4.72}}, "formation_energy_when_neutral_eV": {"caution": "Some of these results are doubtful; see the notes after them.", "from bcc Mo, hcp Hf and α-S": {"HSE06": 6.5, "r²SCAN+rVV10": 6.8, "rev-vdW-DF2": 6.5}, "on the two limits": "They are lower bounds, since a guest's own compounds with the host's elements may form first, which can raise them by several eV.", "Hf-rich, with Mo from bcc Mo": {"HSE06": 3.84, "r²SCAN+rVV10": 4.2, "rev-vdW-DF2": 4.15}, "S-rich, with Mo from bcc Mo": {"HSE06": 1.18, "r²SCAN+rVV10": 1.59, "rev-vdW-DF2": 1.79}, "notes_on_the_results": {"caution": ["In rev-vdW-DF2 a carrier spreads over the cell, unlike in HSE06."]}}, "energy_to_part_it_into_its_two_neutral_defects_eV": {"HSE06": 1.54, "r²SCAN+rVV10": 1.17, "rev-vdW-DF2": 0.73}, "charge_with_the_Fermi_level_at_mid_gap": {"HSE06": "+1", "screened hybrid": "+1", "r²SCAN+rVV10": "+1", "rev-vdW-DF2": "+1"}, "charges_stable_within_the_gap": {"HSE06": [2, 1, 0], "screened hybrid": [2, 1, 0, -1]}, "charge_transition_levels": [{"transition": "(+2/+1)", "from_the_vacuum_eV": {"HSE06": -6.62, "screened hybrid": -6.66, "r²SCAN+rVV10": -6.53, "rev-vdW-DF2": -6.42, "r²SCAN+rVV10 with spin–orbit coupling": -6.53}, "above_the_valence_band_eV": {"HSE06": 0.44, "screened hybrid": 0.84, "r²SCAN+rVV10": 0.17, "rev-vdW-DF2": 0.1, "r²SCAN+rVV10 with spin–orbit coupling": 0.11}, "below_the_conduction_band_eV": {"HSE06": 1.74, "screened hybrid": 2.22, "r²SCAN+rVV10": 1.45, "rev-vdW-DF2": 1.12, "r²SCAN+rVV10 with spin–orbit coupling": 1.45}}, {"transition": "(+1/0)", "caution": "Some of these results are doubtful; see the notes after them.", "from_the_vacuum_eV": {"HSE06": -5.33, "screened hybrid": -5.38, "r²SCAN+rVV10": -5.38, "rev-vdW-DF2": -5.48, "r²SCAN+rVV10 with spin–orbit coupling": -5.38}, "above_the_valence_band_eV": {"HSE06": 1.73, "screened hybrid": 2.12, "r²SCAN+rVV10": 1.33, "rev-vdW-DF2": 1.04, "r²SCAN+rVV10 with spin–orbit coupling": 1.26}, "below_the_conduction_band_eV": {"HSE06": 0.45, "screened hybrid": 0.94, "r²SCAN+rVV10": 0.3, "rev-vdW-DF2": 0.18, "r²SCAN+rVV10 with spin–orbit coupling": 0.3}, "notes_on_the_results": {"caution": ["In rev-vdW-DF2 a carrier spreads over the cell, unlike in HSE06."]}}, {"transition": "(0/-1)", "caution": "Some of these results are doubtful; see the notes after them.", "from_the_vacuum_eV": {"HSE06": -4.76, "screened hybrid": -4.74, "r²SCAN+rVV10": -4.89, "rev-vdW-DF2": -5.41, "r²SCAN+rVV10 with spin–orbit coupling": -4.89}, "above_the_valence_band_eV": {"HSE06": 2.3, "screened hybrid": 2.76, "r²SCAN+rVV10": 1.82, "rev-vdW-DF2": 1.11, "r²SCAN+rVV10 with spin–orbit coupling": 1.75}, "below_the_conduction_band_eV": {"HSE06": -0.12, "screened hybrid": 0.3, "r²SCAN+rVV10": -0.19, "rev-vdW-DF2": 0.11, "r²SCAN+rVV10 with spin–orbit coupling": -0.19}, "notes_on_the_results": {"caution": ["In rev-vdW-DF2 a carrier spreads over the cell, unlike in HSE06."]}}, {"transition": "(-1/-2)", "caution": "Some of these results are doubtful; see the notes after them.", "from_the_vacuum_eV": {"HSE06": -4.29, "screened hybrid": -4.3, "r²SCAN+rVV10": -4.45, "rev-vdW-DF2": -4.77, "r²SCAN+rVV10 with spin–orbit coupling": -4.44}, "above_the_valence_band_eV": {"HSE06": 2.77, "screened hybrid": 3.2, "r²SCAN+rVV10": 2.26, "rev-vdW-DF2": 1.75, "r²SCAN+rVV10 with spin–orbit coupling": 2.2}, "below_the_conduction_band_eV": {"HSE06": -0.59, "screened hybrid": -0.14, "r²SCAN+rVV10": -0.64, "rev-vdW-DF2": -0.53, "r²SCAN+rVV10 with spin–orbit coupling": -0.64}, "notes_on_the_results": {"caution": ["At the charge -2 the carrier is lower when spread over the cell in r²SCAN+rVV10, where a higher state that holds it is counted."]}}], "agreement_of_the_methods": "HSE06, r²SCAN+rVV10 and rev-vdW-DF2 agree on the sign of the formation energy from the elements, and span 0.30 eV, or 4% of the largest. HSE06, screened hybrid, r²SCAN+rVV10 and rev-vdW-DF2 agree on its charge at mid-gap. From the vacuum, the 4 functionals' (+2/+1) levels span 0.24 eV, or 11% of HSE06's gap. From the vacuum, the 4 functionals' (+1/0) levels span 0.15 eV, or 7% of HSE06's gap. From the vacuum, the 4 functionals' (0/-1) levels span 0.67 eV, or 31% of HSE06's gap. From the vacuum, the 4 functionals' (-1/-2) levels span 0.48 eV, or 22% of HSE06's gap.", "states": [{"charge": 2, "method": "HSE06", "net_spin_μB": 2, "structure": "One Mo lies 0.28 Å along the normal and 0.41 Å sideways from a site of Hf, with 5 S at 2.25, 2.36, 2.40 and 2.48 (×2) Å and 4 Hf at 3.39, 3.44, 3.62 and 3.68 Å. A site of S is empty, and around it Hf–Hf is 4.16 Å, against 3.65 Å in the perfect sheet. The two sites are 2.55 Å apart. The sheet bends by 0.2 Å across the cell.", "largest_moments_μB": ["Mo 1.50", "S 0.08", "S 0.07", "S 0.07", "Hf 0.06"], "Bader_charges_e": ["Mo +1.50"], "one_electron_levels_in_the_gap_eV": {"HSE06": ["0.03: up, filled, 48% on S, 44% on Mo, 8% on Hf", "0.33: up, filled, 54% on S, 36% on Mo, 10% on Hf", "1.65: up, empty, 42% on S, 39% on Mo, 18% on Hf", "2.05: down, empty, 40% on Hf, 40% on S, 20% on Mo"], "r²SCAN+rVV10 with spin–orbit coupling": ["0.19: filled", "0.40: filled", "0.95: empty", "1.37: empty", "1.50: empty"]}, "charge_correction_eV": 1.88, "nearest_atoms": ["Mo 0.01 -1.26 -0.37", "S -0.02 -3.12 -1.61", "S 1.65 -1.80 1.25", "S -1.65 0.19 -1.32", "S -1.69 -1.91 1.31", "S 1.69 0.15 -1.53", "Hf -2.09 2.47 -0.32", "Hf 2.06 2.43 -0.47", "Hf -1.87 -4.05 0.01", "Hf 1.88 -4.12 0.03", "S 1.82 4.28 1.19", "S 3.53 1.31 1.20", "S -3.57 1.32 1.33", "S -1.82 4.33 1.28", "S -0.05 3.30 -1.54", "Hf -3.63 -0.87 0.00", "Hf 3.61 -0.84 -0.18"]}, {"charge": 1, "method": "HSE06", "net_spin_μB": 3, "structure": "One Mo lies 0.15 Å along the normal and 0.31 Å sideways from a site of Hf, with 5 S at 2.35 and 2.48 (×4) Å and 4 Hf at 3.38 (×2) and 3.59 (×2) Å. A site of S is empty, and around it Hf–Hf is 4.17 Å, against 3.65 Å in the perfect sheet. The two sites are 2.55 Å apart. The sheet bends by 0.2 Å across the cell.", "largest_moments_μB": ["Mo 2.20", "S 0.13", "S 0.08", "S 0.08", "Hf 0.07", "Hf 0.07", "S 0.07"], "Bader_charges_e": ["Mo +1.36"], "one_electron_levels_in_the_gap_eV": {"HSE06": ["0.25: up, filled, 48% on Mo, 43% on S, 9% on Hf", "0.39 (×2): up, filled, 49% on S, 40% on Mo, 11% on Hf"], "r²SCAN+rVV10 with spin–orbit coupling": ["0.34: filled", "0.45 (×2): filled"]}, "charge_correction_eV": 0.48, "nearest_atoms": ["Mo 0.00 -1.21 -0.22", "S 0.00 -3.15 -1.55", "S -1.75 -1.94 1.37", "S -1.70 0.13 -1.43", "S 1.70 0.13 -1.44", "S 1.75 -1.94 1.37", "Hf -2.09 2.39 -0.41", "Hf 2.08 2.39 -0.42", "Hf 1.81 -4.06 0.01", "Hf -1.81 -4.06 0.01", "S -1.82 4.25 1.23", "S 1.82 4.25 1.23", "S 3.55 1.29 1.27", "S -3.56 1.29 1.28", "Hf 3.57 -0.91 -0.06", "Hf -3.57 -0.91 -0.06", "S 0.00 3.25 -1.55"]}, {"charge": 0, "method": "HSE06", "net_spin_μB": 4, "structure": "One Mo lies 0.09 Å along the normal and 0.07 Å sideways from a site of Hf, with 5 S at 2.52 Å and 6 Hf at 3.50 (×2), 3.55 (×2) and 3.84 (×2) Å. A site of S is empty, and around it Hf–Hf is 3.99 Å, against 3.65 Å in the perfect sheet. The two sites are 2.55 Å apart. The sheet bends by 0.1 Å across the cell.", "largest_moments_μB": ["Mo 2.80", "Hf 0.14", "Hf 0.14", "S 0.11", "S 0.10", "S 0.10", "S 0.09"], "Bader_charges_e": ["Mo +1.14"], "one_electron_levels_in_the_gap_eV": {"HSE06": ["0.38 (×2): up, filled, 50% on Mo, 42% on S, 9% on Hf", "0.41: up, filled, 53% on Mo, 38% on S, 10% on Hf", "1.34: up, filled, 38% on S, 37% on Mo, 25% on Hf"], "r²SCAN+rVV10 with spin–orbit coupling": ["0.41: filled", "0.46 (×2): filled", "1.08: filled"]}, "nearest_atoms": ["Mo 0.00 -1.09 -0.21", "S 1.77 -2.01 1.34", "S -1.76 -2.01 1.34", "S -1.79 0.01 -1.58", "S 1.79 0.01 -1.58", "S 0.00 -3.21 -1.58", "Hf -1.99 2.19 -0.37", "Hf 1.99 2.19 -0.38", "Hf -1.77 -4.11 -0.07", "Hf 1.77 -4.11 -0.07", "S -1.81 4.11 1.27", "S 1.81 4.11 1.27", "Hf -3.55 -1.02 -0.09", "Hf 3.55 -1.02 -0.09", "S 3.55 1.14 1.29", "S -3.55 1.14 1.29", "S 0.00 3.17 -1.57"], "next_states_found": [{"higher_by_eV": {"HSE06": 0.11}, "net_spin_μB": 2, "structure": "One Mo lies 0.10 Å along the normal and 0.45 Å sideways from a site of Hf, with 5 S at 2.37, 2.46 (×2) and 2.51 (×2) Å and 4 Hf at 3.16 (×2) and 3.54 (×2) Å. A site of S is empty, and around it Hf–Hf is 4.15 Å, against 3.65 Å in the perfect sheet. The two sites are 2.55 Å apart."}, {"higher_by_eV": {"HSE06": 0.18}, "net_spin_μB": 2, "structure": "One Mo lies 0.14 Å along the normal and 0.34 Å sideways from a site of Hf, with 5 S at 2.36, 2.47 (×2) and 2.49 (×2) Å and 4 Hf at 3.35 (×2) and 3.58 (×2) Å. A site of S is empty, and around it Hf–Hf is 4.18 Å, against 3.65 Å in the perfect sheet. The two sites are 2.54 Å apart."}]}, {"charge": -1, "method": "HSE06", "net_spin_μB": 1, "structure": "One Mo lies 0.05 Å along the normal and 0.56 Å sideways from a site of Hf, with 5 S at 2.40, 2.43, 2.46, 2.48 and 2.63 Å and 4 Hf at 2.87, 3.12, 3.34 and 3.64 Å. A site of S is empty, and around it Hf–Hf is 4.14 Å, against 3.65 Å in the perfect sheet. The two sites are 2.55 Å apart. The sheet bends by 0.2 Å across the cell.", "largest_moments_μB": ["Mo 0.85", "Hf -0.06", "S 0.06"], "Bader_charges_e": ["Mo +0.99"], "one_electron_levels_in_the_gap_eV": {"HSE06": ["0.89: up, filled, 50% on Mo, 36% on S, 14% on Hf", "1.01: up, filled, 45% on Mo, 33% on S, 22% on Hf", "1.12: up, filled, 40% on Mo, 36% on S, 24% on Hf", "1.30: down, filled, 42% on Mo, 31% on S, 27% on Hf", "1.48: down, filled, 35% on S, 33% on Mo, 32% on Hf"], "r²SCAN+rVV10 with spin–orbit coupling": ["0.83: filled", "0.91: filled", "0.97: filled", "1.18: filled", "1.26: filled"]}, "charge_correction_eV": 0.45, "nearest_atoms": ["Mo -0.07 -1.33 -0.09", "S 1.68 0.19 -1.34", "S -1.57 0.20 -1.33", "S 0.12 -3.08 -1.72", "S -1.75 -1.87 1.58", "S 1.79 -1.87 1.44", "Hf -1.60 -3.76 -0.06", "Hf -2.01 2.46 -0.39", "Hf 2.13 2.45 -0.42", "Hf 1.75 -3.86 -0.04", "Hf -3.37 -0.84 0.04", "Hf 3.54 -0.81 -0.01", "S 1.88 4.35 1.22", "S -1.75 4.37 1.24", "S 3.61 1.42 1.30", "S -3.48 1.42 1.32", "S 0.06 3.37 -1.55"]}, {"charge": -2, "method": "HSE06", "net_spin_μB": 0, "structure": "One Mo lies 0.06 Å along the normal and 0.60 Å sideways from a site of Hf, with 5 S at 2.39, 2.45 (×2) and 2.55 (×2) Å and 4 Hf at 2.91 (×2) and 3.40 (×2) Å. Around a taken site of Hf, S–S has closed from 3.65 to 3.18 Å. A site of S is empty, and around it Hf–Hf is 4.12 Å, against 3.65 Å in the perfect sheet. The two sites are 2.54 Å apart. Of the host's atoms, these have drawn together: Hf–Hf from 3.65 to 3.29 Å. The sheet bends by 0.2 Å across the cell.", "Bader_charges_e": ["Mo +0.86"], "one_electron_levels_in_the_gap_eV": {"HSE06": ["1.35: filled, 35% on Mo, 34% on S, 32% on Hf", "1.46: filled, 42% on Mo, 32% on S, 26% on Hf", "1.62: filled, 40% on Mo, 34% on S, 26% on Hf"], "r²SCAN+rVV10 with spin–orbit coupling": ["1.12 (×2): filled", "1.27 (×2): filled", "1.36 (×2): filled"]}, "charge_correction_eV": 1.86, "nearest_atoms": ["Mo 0.00 -1.35 -0.09", "S -1.59 0.20 -1.34", "S 1.59 0.20 -1.34", "S 0.00 -3.07 -1.76", "S 1.71 -1.86 1.58", "S -1.71 -1.86 1.58", "Hf -1.65 -3.76 -0.07", "Hf 1.65 -3.76 -0.07", "Hf -2.06 2.45 -0.43", "Hf 2.06 2.45 -0.44", "Hf 3.35 -0.83 0.07", "Hf -3.35 -0.82 0.07", "S -3.52 1.45 1.32", "S 3.52 1.45 1.31", "S -1.81 4.38 1.19", "S 1.81 4.38 1.19", "S 0.00 3.40 -1.60"]}], "lowest_neutral_shapes_of_the_search": [{"method": "r²SCAN+rVV10, roughly, in the small cell", "above_the_lowest_eV": 0.0, "net_spin_μB": 2, "structure": "One Mo lies 0.10 Å along the normal and 0.47 Å sideways from a site of Hf, with 5 S at 2.36, 2.46 (×2) and 2.50 (×2) Å and 4 Hf at 3.13, 3.15, 3.53 and 3.57 Å. A site of S is empty, and around it Hf–Hf is 4.13 Å, against 3.63 Å in the perfect sheet. The two sites are 2.55 Å apart."}, {"method": "r²SCAN+rVV10, roughly, in the small cell", "above_the_lowest_eV": 0.02, "net_spin_μB": 4, "structure": "One Mo lies 0.06 Å along the normal and 0.10 Å sideways from a site of Hf, with 5 S at 2.50 (×3) and 2.52 (×2) Å and 6 Hf at 3.48 (×2), 3.53, 3.56 and 3.84 (×2) Å. A site of S is empty, and around it Hf–Hf is 3.95 Å, against 3.63 Å in the perfect sheet. The two sites are 2.55 Å apart."}, {"method": "r²SCAN+rVV10, roughly, in the small cell", "above_the_lowest_eV": 1.13, "net_spin_μB": 2, "structure": "One S lies 0.03 Å beyond the sheet's outer plane of atoms, with 2 Hf at 2.42 and 2.67 Å and 1 Mo at 2.62 Å. One Mo lies 0.05 Å along the normal and 0.37 Å sideways from a site of Hf, with 6 S at 2.50 (×2), 2.52 and 2.62 (×3) Å and 5 Hf at 2.92, 3.33, 3.53, 3.58 and 3.77 Å. A site of S is empty, and around it Hf–Hf is 3.87 Å, against 3.63 Å in the perfect sheet. A site of S is empty, and around it Hf–Hf is 3.56, 4.03 and 4.25 Å, against 3.63 Å in the perfect sheet. The sheet bends by 0.1 Å across the cell."}], "run_times": ["r²SCAN+rVV10 single point in our DFT code (36 atoms): 14 s on 4 vCPUs (AMD EPYC).", "r²SCAN+rVV10 rough relaxations of the search, up to eight in turn, in our DFT code, 22 runs (35 atoms): 58 to 1,136 s each on 4 vCPUs (AMD EPYC 9755).", "relaxations with a learned potential, and not DFT (35 atoms): 2 s on one shared H100.", "r²SCAN+rVV10 single point in our DFT code, 7 runs (107 to 108 atoms): 43 to 179 s each on 16 vCPUs (AMD EPYC, AMD EPYC 9755, Intel Xeon 6975P-C).", "r²SCAN+rVV10 relaxation in our DFT code, 9 runs (107 atoms): 189 to 509 s each on 16 vCPUs (AMD EPYC 9755, Intel Xeon 6975P-C).", "HSE06 single point in our DFT code (108 atoms): 17 s on one H200.", "HSE06 relaxation in our DFT code, 14 runs (107 atoms): 14 to 48 s each on one H100.", "HSE06 search for a lower electronic state in our DFT code, 5 runs (107 atoms): 34 to 64 s each on one H100.", "r²SCAN+rVV10 search for a lower electronic state in our DFT code, 6 runs (107 atoms): 397 to 1,064 s each on 16 vCPUs (AMD EPYC 9755).", "screened hybrid single point in our DFT code (108 atoms): 38 s on one H200.", "screened hybrid single point with a search for a lower electronic state in our DFT code, 5 runs (107 atoms): 50 to 114 s each on one H100.", "rev-vdW-DF2 single point in our DFT code (108 atoms): 30 s on 16 vCPUs (AMD EPYC).", "rev-vdW-DF2 relaxation with a search for a lower electronic state in our DFT code, 5 runs (107 atoms): 115 to 421 s each on 16 vCPUs (AMD EPYC 9755, Intel Xeon 6975P-C).", "r²SCAN+rVV10 spin–orbit single point in our DFT code (108 atoms): 22 s on one H100.", "r²SCAN+rVV10 spin–orbit single point with a search for a lower electronic state in our DFT code, 5 runs (107 atoms): 21 to 38 s each on one H100."]}